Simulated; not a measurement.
{"formula": "Dy3S2Cl5", "space_group": "Pnma", "property": "electric field gradients and quadrupole couplings", "method": {"name": "r²SCAN", "program": "our DFT code", "known_error": "In our tests on 74 crystals, 83 quadrupole couplings of various elements lay typically 10% from the measured ones, and within 25% four times in five, though small ones can be far off."}, "notes": ["The gradients are for atoms at rest. Vzz is the tensor's principal value of largest size. A coupling is the size of eQVzz/h, for the isotope's tabulated quadrupole moment Q (Stone, IAEA, INDC(NDS)-0833, 2021). A site's number counts its element's sites in the structure's order.", "Any hyperfine field from the 4f moments of Dy is left out.", "The remaining notes are on the crystal's structure and ground state.", "Dy is calculated as trivalent, with its 4f electrons held in the core, so their moment and levels are left out. Its PAW file is pslibrary's, regenerated with an added f projector that was set by agreement with VASP.", "The gap in r²SCAN is usually too narrow, but the 4f levels that are left out, above all Pr's and Tb's, can really lie inside a wide gap, and make the real one narrower still."], "caution": "Some of these results are doubtful; see the notes after them.", "values": {"sites": {"Dy1": {"Vzz_1e21_V_per_m2": null}, "Dy2": {"Vzz_1e21_V_per_m2": null}, "S": {"Vzz_1e21_V_per_m2": 1.51, "asymmetry": 0.35, "isotope": "33S", "quadrupole_coupling_size_MHz": 2.53, "highest_NQR_line_MHz": 1.29}, "Cl1": {"Vzz_1e21_V_per_m2": 6.33, "asymmetry": 0.09, "Vzz_axis": "at 17° to its shortest bond (to Dy)", "isotope": "35Cl", "quadrupole_coupling_size_MHz": 12.5, "highest_NQR_line_MHz": 6.26}, "Cl2": {"Vzz_1e21_V_per_m2": 6.82, "asymmetry": 0.74, "Vzz_axis": "at 18° to its shortest bond (to Dy)", "isotope": "35Cl", "quadrupole_coupling_size_MHz": 13.5, "highest_NQR_line_MHz": 7.32}, "Cl3": {"Vzz_1e21_V_per_m2": -7.5, "asymmetry": 0.52, "Vzz_axis": "at 84° to its shortest bond (to Dy)", "isotope": "35Cl", "quadrupole_coupling_size_MHz": 14.8, "highest_NQR_line_MHz": 7.73}}}, "structure": {"cell": {"a": 6.793, "b": 21.653, "c": 6.339}, "sites": [["Dy", "4c", 0.0395, 0.25, 0.0506], ["Dy", "8d", 0.1221, 0.0975, 0.4507], ["S", "8d", 0.1693, 0.6721, 0.6899], ["Cl", "4c", 0.1857, 0.25, 0.6549], ["Cl", "8d", 0.0371, 0.6166, 0.1643], ["Cl", "8d", 0.1695, 0.5196, 0.6748]], "relaxed_in": "r²SCAN", "starting_structure": "a calculated one from the Materials Project"}, "ground_state": {"method": "r²SCAN", "program": "our DFT code", "energy_above_hull_meV_per_atom": 6, "magnetic_order_without_4f_moments": "none"}, "notes_on_the_results": {"notes": ["In 10²¹ V/m², Vzz comes out as −11.7 (asymmetry 0.16) at Dy1 and +10.6 (asymmetry 0.75) at Dy2. That isn't given as a value, since the 4f electrons are frozen as a round shell, which leaves out their own gradient.", "By Löwdin's projections, Cl1's p orbital along the axis of Vzz holds 1.75 electrons, and the two across it 1.87 each on average; Cl2's p orbital along the axis of Vzz holds 1.74 electrons, and the two across it 1.86 each on average; Cl3's p orbital along the axis of Vzz holds 1.90 electrons, and the two across it 1.78 each on average. These counts move charge from anions to cations, so they compare only between sites with like neighbours, and to about 0.03 electron. In our tests an imbalance of under 0.2 electron followed the gradient poorly."]}, "run_times": {"this_property": ["Our DFT code, r²SCAN single point with electric field gradients (40 atoms, 50 k-points): 39 s on 16 vCPUs (AMD EPYC).", "Our DFT code, r²SCAN single point (40 atoms, 50 k-points): 64 s on 16 vCPUs (AMD EPYC).", "Together these used 27 vCPU-minutes."]}}